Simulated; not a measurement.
{"formula": "Ag3As11", "space_group": "Cm", "property": "spin–orbit splittings at the band edges", "method": {"name": "r²SCAN with spin–orbit coupling", "program": "dft", "known_error": "In our tests on 11 semiconductors with no atom heavier than tellurium, r²SCAN's split-off energies were typically 5% under the measured ones (in Carrier and Wei, arXiv:cond-mat/0403409), while its gaps are usually too narrow, and its spin splittings have had only one test against measurement (Sakano et al., arXiv:1205.3005)."}, "notes": ["The bands, and so the gap, were made self-consistent with spin–orbit coupling, with no atom moved.", "Coordinates of k are in the reciprocal axes of the conventional cell."], "caution": "The crystal's structure or ground state is in some doubt; see the notes after the results.", "structure": {"cell": {"a": 14.088, "b": 8.021, "c": 6.984, "beta": 119.92}, "sites": [["Ag", "2a", 0, 0, 0], ["Ag", "2a", 0.302, 0, 0.8319], ["Ag", "2a", 0.6154, 0, 0.8458], ["As", "2a", 0.1081, 0, 0.788], ["As", "2a", 0.5123, 0, 0.0685], ["As", "2a", 0.7876, 0, 0.7892], ["As", "4b", 0.0163, 0.2417, 0.5615], ["As", "4b", 0.0729, 0.2441, 0.2815], ["As", "4b", 0.267, 0.2619, 0.5573], ["As", "4b", 0.3279, 0.345, 0.2991]], "relaxed_in": "r²SCAN+rVV10", "starting_structure": "a calculated one from the Open Quantum Materials Database"}, "values": {"r²SCAN_gap_without_the_coupling_eV": 0.49, "r²SCAN_gap_with_the_coupling_eV": 0.47, "valence_top_at": "near k = (0, 0.04, 0)", "conduction_bottom_at": "zone-boundary point k = (1, 0, −0.5)", "valence_spin_splitting_meV": 11, "valence_spin_splitting_coefficient_α_eV_Å": 0.2, "conduction_spin_splitting_meV": 0, "conduction_spin_splitting_coefficient_α_eV_Å": 0.12}, "ground_state": {"method": "r²SCAN+rVV10", "program": "dft", "energy_above_hull_meV_per_atom": 45, "magnetic_order": "none"}, "notes_on_the_results": {"notes": ["Without the coupling, neither edge is a threefold level that lies clear of the other bands, so no split-off energy is given.", "Spins at the valence edge: the band's two branches lie 11 meV apart. The edge lies 0.033 Å⁻¹ from Γ, where time reversal makes them meet, and 2.9 meV higher than the band there. Near Γ they part by 2αk, with a linear coefficient α of 0.20 eV Å along [0 1 0], 0.09 along [1 0 −1], and next to nothing at right angles to both. The spins mix Rashba's pattern with Dresselhaus's. Their component along any one axis makes up at most 83% of their squared length, with each direction of k weighted by its splitting squared. Rashba's pattern makes up 47% of the spins' squared length, with the same weights.", "Spins at the conduction edge: the band's two branches lie within 1 meV of each other. Near the zone-boundary point k = (1, 0, −0.5) they part by 2αk, with a linear coefficient α of 0.12 eV Å roughly across [1 0 3] and next to nothing along it. The spins circle round the point at right angles to k, in Rashba's pattern. Their component along any one axis makes up at most 57% of their squared length, with each direction of k weighted by its splitting squared. Rashba's pattern makes up 99% of the spins' squared length, with the same weights.", "The remaining notes are on the crystal's structure and ground state.", "In r²SCAN+rVV10, a gap as narrow as this crystal's is often half the real one, or less."]}, "run_times": {"this_property": ["r²SCAN single point (14 atoms, 30 k-points): 21 s on 4 vCPUs (AMD EPYC).", "r²SCAN single point (14 atoms, 135 k-points): 16 s on 16 vCPUs (AMD EPYC).", "r²SCAN single point with band energies (14 atoms, 72 k-points, bands at 113 k-points): 30 s on 16 vCPUs (AMD EPYC).", "r²SCAN single point with band energies (14 atoms, 72 k-points, bands at 10 k-points): 38 s on 4 vCPUs (AMD EPYC).", "r²SCAN+SOC single point with band energies (14 atoms, 48 k-points, with a search for the band edges over many further k-points): 1.9 min on 16 vCPUs (AMD EPYC).", "Together these used 47 vCPU-minutes."]}}